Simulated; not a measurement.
{"formula": "C8H16N2O4", "space_group": "P2_1", "property": "orbital make-up of the electronic states", "method": {"name": "r²SCAN+rVV10, with Löwdin's projections of the states", "program": "our DFT code", "known_error": "In our tests on 61 crystals, our DFT code and VASP agreed within 0.05 eV on a centre and 1 point on a share nine times in ten, but another choice of orbitals often changes a share by 10 to 60% of itself, and typically moves a centre by 0.1 eV, or by 0.3 for an early metal's d and 0.7 for a metal's p."}, "notes": ["Our DFT code projects the states on free atoms' orbitals, made orthogonal by Löwdin's method, and our own script averages over energy, so counts and shares are approximate.", "A shell's centre is the mean energy of the middle 80% of its filled states, over all its element's atoms, and its marks are the means around their 10% and 90% points. Its count includes its share of the bonds, so a formally empty shell has one too.", "Energies are from the valence-band top, and states are counted down to −12 eV. A shell may have gaps between its marks, so its centre is a mean and needn't be a level. Weight in a distant band can pull a mark far out, and the centre too.", "The shares of the highest filled and the lowest empty state are means over any states that are degenerate with them. Those within 0.3 eV can differ, since a flatter band nearby can outweigh that state.", "The rest of the states lies in shells that aren't named, such as most elements' outer s, or in no orbital, as between the atoms.", "The remaining notes are on the crystal's structure and ground state.", "In a crystal of molecules, the gap in r²SCAN+rVV10 was typically 35 to 45% narrower than by G₀W₀ in our tests."], "caution": "Some of these results are doubtful; see the notes after them.", "values": {"filled_shells": {"C 2p": {"electrons_per_atom": 2.7, "centre_eV": -4.65, "lower_mark_eV": -8.5, "upper_mark_eV": -2.0}, "H 1s": {"electrons_per_atom": 0.6, "centre_eV": -5.3, "lower_mark_eV": -10.1, "upper_mark_eV": -2.0}, "O 2p": {"electrons_per_atom": 4.7, "centre_eV": -2.84, "lower_mark_eV": -7.0, "upper_mark_eV": -0.3}, "N 2p": {"electrons_per_atom": 3.8, "centre_eV": -6.04, "lower_mark_eV": -9.2, "upper_mark_eV": -0.7}}, "shares_within_0.3_eV_of_the_valence_band_top_percent": {"O 2p": 57, "N 2p": 23, "C 2p": 14, "H 1s": 3, "the rest": 4}, "shares_within_0.3_eV_of_the_conduction_band_bottom_percent": {"C 2p": 52, "O 2p": 23, "N 2p": 10, "H 1s": 4, "the rest": 11}, "shares_of_the_highest_filled_state_percent": {"O 2p": 49, "N 2p": 30, "C 2p": 15, "H 1s": 3, "the rest": 4}, "shares_of_the_lowest_empty_state_percent": {"C 2p": 52, "O 2p": 23, "N 2p": 9, "H 1s": 4, "the rest": 12}}, "structure": {"cell": {"a": 5.389, "b": 6.179, "c": 15.234, "beta": 99.01}, "sites": [["C", "2a", 0.0348, 0, 0.2056], ["C", "2a", 0.0672, 0.6343, 0.4327], ["C", "2a", 0.171, 0.5282, 0.3556], ["C", "2a", 0.2093, 0.5593, 0.8538], ["C", "2a", 0.222, 0.4274, 0.9398], ["C", "2a", 0.2426, 0.7056, 0.2928], ["C", "2a", 0.3591, 0.6108, 0.2152], ["C", "2a", 0.3908, 0.3806, 0.3908], ["H", "2a", 0.022, 0.4299, 0.3174], ["H", "2a", 0.0133, 0.5117, 0.4776], ["H", "2a", 0.0433, 0.446, 0.9651], ["H", "2a", 0.0244, 0.8466, 0.8751], ["H", "2a", 0.0968, 0.2347, 0.59], ["H", "2a", 0.148, 0.25, 0.7466], ["H", "2a", 0.2116, 0.7362, 0.4707], ["H", "2a", 0.2448, 0.2567, 0.9242], ["H", "2a", 0.2876, 0.8905, 0.8316], ["H", "2a", 0.3151, 0.8195, 0.9374], ["H", "2a", 0.3312, 0.2646, 0.4375], ["H", "2a", 0.3838, 0.812, 0.3302], ["H", "2a", 0.3762, 0.528, 0.8234], ["H", "2a", 0.3553, 0.5341, 0.0587], ["H", "2a", 0.4593, 0.2905, 0.338], ["H", "2a", 0.4533, 0.975, 0.5737], ["O", "2a", 0.2182, 0.5807, 0.1423], ["O", "2a", 0.2306, 0.0965, 0.1983], ["O", "2a", 0.4239, 0.502, 0.0026], ["O", "2a", 0.4093, 0.0683, 0.7693], ["N", "2a", 0.0199, 0.8301, 0.259], ["N", "2a", 0.2061, 0.7919, 0.8762]], "relaxed_in": "r²SCAN+rVV10", "starting_structure": "a measured one from the Crystallography Open Database"}, "ground_state": {"method": "r²SCAN+rVV10", "program": "our DFT code", "energy_above_hull_meV_per_atom": 114, "magnetic_order": "none"}, "notes_on_the_results": {"notes": ["What a shell has below the lowest energy that is counted, as in the 2s bands of N, O and F, is left out, so its count can be short. That limit may run through a band here, so the marks and centres of H 1s may depend on it."]}, "run_times": {"this_property": ["Our DFT code, r²SCAN+rVV10 single point with density of states (60 atoms, 60 k-points, 396-point k-mesh for the density of states): 2.5 min on 16 vCPUs (AMD EPYC)."]}}